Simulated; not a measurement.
{"formula": "CsCeCdSe3", "space_group": "Cmcm", "property": "the gap and the moments in a hybrid functional", "method": {"name": "a hybrid functional, starting from the crystal as relaxed in r²SCAN+rVV10", "program": "dft", "settings": {"hybrid": "PBE0"}, "run_in": "PBE0", "as_run": ["The DFT code calculated the crystal as relaxed in r²SCAN+rVV10, with no atom moved and in its magnetic order, in PBE0, which has 25% exact exchange at every range, with the rest of exchange and correlation from PBE."], "in_general": "Bands and any moments are made self-consistent in the hybrid from the ground state's magnetic order, with atoms held and without spin–orbit coupling. The less a crystal screens, the more exact exchange it needs. In our tests against 125 nonmagnetic solids' measured gaps, HSE06 was mostly nearer where PBE0 gave under 5 eV, which averaged 0.5 too wide. PBE0 was nearer above. Beyond 6.5 eV both fell short. The DFT code gives the levels and the moments, and our own scripts find the band edges among them."}, "notes": ["The DFT code calculated the crystal as relaxed in r²SCAN+rVV10, with no atom moved and in its magnetic order, in PBE0, which has 25% exact exchange at every range, with the rest of exchange and correlation from PBE."], "structure": {"cell": {"a": 4.396, "b": 15.705, "c": 11.422}, "sites": [["Cs", "4c", 0, 0.2573, 0.25], ["Ce", "4a", 0, 0, 0], ["Cd", "4c", 0, 0.5404, 0.25], ["Se", "4c", 0, 0.9396, 0.25], ["Se", "8f", 0, 0.3761, 0.5527]], "relaxed_in": "r²SCAN+rVV10", "starting_structure": "a measured one from the Crystallography Open Database"}, "values": {"band_gap_by_PBE0_in_eV": 3.77}, "notes_on_the_results": {"notes": ["Band gap (PBE0): 3.77 eV, direct. That is in the zone of the magnetic cell, which is twice as large as the crystal's primitive cell and folds its bands. r²SCAN+rVV10's own gap is 1.09 eV, and direct.", "Moments in PBE0: Ce 1.00 (1.02 before) μB, with a net moment of 0.00 μB per formula unit."]}, "run_times": {"this_calculation": ["PBE0 single point with band energies (24 atoms, 12 k-points, bands at 6 k-points, spin-polarised): 12 min on 32 vCPUs (AMD EPYC)."]}}